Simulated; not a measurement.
{"formula": "K2LiScBr6", "space_group": "Fm-3m", "property": "orbital make-up of the electronic states", "method": {"name": "r²SCAN+rVV10, with Löwdin's projections of the states", "program": "our DFT code", "known_error": "In our tests on 61 crystals, our DFT code and VASP agreed within 0.05 eV on a centre and 1 point on a share nine times in ten, but another choice of orbitals often changes a share by 10 to 60% of itself, and typically moves a centre by 0.1 eV, or by 0.3 for an early metal's d and 0.7 for a metal's p."}, "notes": ["Our DFT code projects the states on free atoms' orbitals, made orthogonal by Löwdin's method, and our own script averages over energy, so counts and shares are approximate.", "A shell's centre is the mean energy of the middle 80% of its filled states, over all its element's atoms, and its marks are the means around their 10% and 90% points. Its count includes its share of the bonds, so a formally empty shell has one too.", "Energies are from the valence-band top, and states are counted down to −17 eV. A shell may have gaps between its marks, so its centre is a mean and needn't be a level. Weight in a distant band can pull a mark far out, and the centre too.", "The shares of the highest filled and the lowest empty state are means over any states that are degenerate with them. Those within 0.3 eV can differ, since a flatter band nearby can outweigh that state.", "The rest of the states lies in shells that aren't named, such as most elements' outer s, or in no orbital, as between the atoms. Most metals' empty p shells aren't projected on, so their neighbours' counts and shares take in part of that weight.", "The d shell of Sc is wide enough to take in part of the neighbours' states, so its weight in the filled states can be too high.", "These states are calculated without spin–orbit coupling, which would split Br 4p.", "The remaining notes are on the crystal's structure and ground state.", "The gap of a halide in r²SCAN+rVV10 is typically 25 to 35% too narrow, by our tests."], "structure": {"cell": {"a": 10.553}, "sites": [["K", "8c", 0.25, 0.25, 0.25], ["Li", "4a", 0, 0, 0], ["Sc", "4b", 0.5, 0.5, 0.5], ["Br", "24e", 0.2514, 0, 0]], "relaxed_in": "r²SCAN+rVV10", "starting_structure": "a calculated one from the Alexandria database"}, "values": {"filled_shells": {"K 3p": {"electrons_per_atom": 6.0, "centre_eV": -12.52, "lower_mark_eV": -12.5, "upper_mark_eV": -12.5}, "Sc 3d": {"electrons_per_atom": 1.6, "centre_eV": null, "lower_mark_eV": null, "upper_mark_eV": -1.3}, "Br 4p": {"electrons_per_atom": 5.6, "centre_eV": -1.54, "lower_mark_eV": -2.8, "upper_mark_eV": -0.4}}, "shares_within_0.3_eV_of_the_valence_band_top_percent": {"Br 4p": 99}, "shares_within_0.3_eV_of_the_conduction_band_bottom_percent": {"Sc 3d": 87, "Br 4p": 9, "the rest": 4}, "shares_of_the_highest_filled_state_percent": {"Br 4p": 100}, "shares_of_the_lowest_empty_state_percent": {"Sc 3d": 87, "Br 4p": 8, "the rest": 5}}, "ground_state": {"method": "r²SCAN+rVV10", "program": "our DFT code", "energy_above_hull_meV_per_atom": 28, "magnetic_order": "none"}, "notes_on_the_results": {"notes": ["Part of Sc 3d lies far down, among the s bands, which pull its lower mark down to −9.2 eV, and can pull its centre too, which comes out at −2.36 eV, so neither is given as a value.", "The highest energy at which K 3p holds most of the states is −12.44 eV, and the next band begins 8.45 eV above that.", "The remaining notes are on the crystal's structure and ground state.", "The crystal lies 28 meV per atom above another structure of this formula, one from OQMD in space group P2_1/c."]}, "run_times": {"this_property": ["Our DFT code, r²SCAN+rVV10 single point with density of states (10 atoms, 4×4×4 k-mesh, 9×9×9 k-mesh for the density of states): 8 s on 16 vCPUs (Intel Xeon)."]}}